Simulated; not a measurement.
{"formula": "HfZrAu4", "space_group": "P4/mmm", "property": "a calculation that gave no result", "of": {"calculation": "magnetocrystalline anisotropy", "settings": {"functional": "r2SCAN", "self-consistent": false}}, "method": {"name": "magnetocrystalline anisotropy, for the crystal as relaxed in r²SCAN", "program": "dft"}, "caution": "The crystal's structure or ground state is in some doubt; see the notes after the results.", "structure": {"cell": {"a": 3.563, "c": 8.772}, "sites": [["Hf", "1a", 0, 0, 0], ["Zr", "1d", 0.5, 0.5, 0.5], ["Au", "2g", 0, 0, 0.3297], ["Au", "2h", 0.5, 0.5, 0.1653]], "relaxed_in": "r²SCAN", "starting_structure": "a calculated one from the Alexandria database"}, "ground_state": {"method": "r²SCAN", "program": "dft", "energy_above_hull_meV_per_atom": 0, "magnetic_order": "ferromagnetic", "kind_of_order_is_decided_in_this_method": false}, "notes_on_the_results": {"notes": ["The anisotropy is not settled, since the spins' response to spin–orbit coupling could not be solved.", "The remaining notes are on the crystal's structure and ground state.", "The magnetic order is undecided, since the lowest states are too close to rank with confidence. DFT often gives a metal weak moments that the real one lacks, so this one's may not be real."]}, "run_times": {"this_calculation": ["r²SCAN single point with force-theorem magnetic anisotropy, stopped by an error (6 atoms, 432 k-points, spin-polarised): 29 s on 16 vCPUs (AMD EPYC)."]}}